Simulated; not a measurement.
{"formula": "GeO2", "space_group": "Ama2", "property": "electric field gradients and quadrupole couplings", "method": {"name": "r²SCAN", "program": "dft", "known_error": "In our tests on 74 crystals, 83 quadrupole couplings of various elements lay typically 10% from the measured ones, and within 25% four times in five, though small ones can be far off."}, "notes": ["The gradients are for atoms at rest. Vzz is the tensor's principal value of largest size. A coupling is the size of eQVzz/h, for the isotope's tabulated quadrupole moment Q (Stone, IAEA, INDC(NDS)-0833, 2021). A site's number counts its element's sites in the structure's order.", "The remaining notes are on the crystal's structure and ground state.", "The gap in r²SCAN is typically 20 to 30% too narrow, by our tests."], "structure": {"cell": {"a": 8.597, "b": 8.957, "c": 5.077}, "sites": [["Ge", "8c", 0.0637, 0.1642, 0], ["O", "4a", 0, 0, 0.1516], ["O", "4b", 0.25, 0.1524, 0.8664], ["O", "8c", 0.0639, 0.3032, 0.2396]], "relaxed_in": "r²SCAN", "starting_structure": "a calculated one from the Alexandria database"}, "values": {"sites": {"Ge": {"Vzz_1e21_V_per_m2": 1.0, "asymmetry": 0.28, "isotope": "73Ge", "quadrupole_coupling_size_MHz": 4.74, "highest_NQR_line_MHz": 0.786}, "O1": {"Vzz_1e21_V_per_m2": 11.9, "asymmetry": 0.57, "Vzz_axis": "at 26° to its shortest bond (to Ge)", "isotope": "17O", "quadrupole_coupling_size_MHz": 7.37, "highest_NQR_line_MHz": 2.09}, "O2": {"Vzz_1e21_V_per_m2": 12.6, "asymmetry": 0.48, "Vzz_axis": "along a", "isotope": "17O", "quadrupole_coupling_size_MHz": 7.78, "highest_NQR_line_MHz": 2.24}, "O3": {"Vzz_1e21_V_per_m2": 12.4, "asymmetry": 0.54, "Vzz_axis": "at 25° to its shortest bond (to Ge)", "isotope": "17O", "quadrupole_coupling_size_MHz": 7.65, "highest_NQR_line_MHz": 2.18}}}, "ground_state": {"method": "r²SCAN", "program": "dft", "energy_above_hull_meV_per_atom": 80, "magnetic_order": "none"}, "notes_on_the_results": {"notes": ["By Löwdin's projections, O1's p orbital along the axis of Vzz holds 1.49 electrons, and the two across it 1.79 each on average; O2's p orbital along the axis of Vzz holds 1.49 electrons, and the two across it 1.80 each on average; O3's p orbital along the axis of Vzz holds 1.49 electrons, and the two across it 1.79 each on average. These counts move charge from anions to cations, so they compare only between sites with like neighbours, and to about 0.03 electron. In our tests such counts followed large changes of a gradient, but not always those of about 10%.", "The remaining notes are on the crystal's structure and ground state.", "The crystal lies 80 meV per atom above another structure of this formula, one from the Materials Project in space group P4_2/mnm."]}, "run_times": {"this_property": ["r²SCAN single point with electric field gradients (12 atoms, 180 k-points): 15 s on 4 vCPUs (AMD EPYC).", "r²SCAN single point (12 atoms, 180 k-points): 21 s on 4 vCPUs (AMD EPYC).", "Together these used 2.4 vCPU-minutes."]}}